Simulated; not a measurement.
{"formula": "HgZn3Te4", "space_group": "Pmn2_1", "property": "point defect", "of": {"defect": "F on Te's site", "site": ["Te", "2a", 0, 0.8155, 0.8617]}, "method": {"name": "r²SCAN+rVV10 supercell at one k-point, searched from several starting structures in PBEsol, corrected for its size, and set against HSE06's band edges", "program": "VASP 6.6.1, with our DFT code for the band edges and the permittivity, and pydefect 0.10.1 for the correction", "known_error": "Twenty donors' levels were 0.15 eV from measured ones on average, but the seven deeper than 0.1 eV were 0.4 off and the worst 1.4; formation energies were 0.5 eV off for Schottky and Frenkel pairs, nearly all in halides, and a like calculation of neutral oxygen vacancies was 0.8 eV off."}, "notes": ["Charges from +1 to −1 were calculated, in a supercell of 48 atoms whose images lie 10.4 Å apart. There, at one mean-value k-point, away from Γ, VASP relaxed 14 defect structures with PBEsol, and then, with r²SCAN+rVV10, the best at each charge that the defect held. A relaxation stops, often at its first step in the second functional, once it is predicted to gain under 4 meV more in the first or 8 meV in the second, and that gain is counted. One that runs out of steps may have up to 50 meV left. The size correction (after Kumagai and Oba) uses a static permittivity of 11.6 to 12.3 by axis. Of three sites it is on the one that is lowest at a charge of +1, by 0.00 and 0.44 eV in PBEsol. Its other charges were started only there, and on another site its levels may differ.", "F₂ is taken as no richer than at 1000 K and 1 bar, and all else is at 0 K.", "Only the nearest neighbours are listed, so longer bonds may be left out.", "The remaining notes are on the crystal's structure and ground state.", "Without spin–orbit coupling, a narrow gap in r²SCAN+rVV10 of a compound of Sb, Te, Hg or Tl can be too wide as well as too narrow.", "With spin–orbit coupling a gap in r²SCAN+rVV10 is usually too narrow, so it needn't be nearer the real one than the gap without."], "caution": "Some of these results are doubtful; see the notes after them.", "structure": {"cell": {"a": 8.719, "b": 7.549, "c": 7.193}, "sites": [["Hg", "2a", 0, 0.1658, 0], ["Zn", "2a", 0, 0.8273, 0.4953], ["Zn", "4b", 0.2496, 0.335, 0.4935], ["Te", "2a", 0, 0.1617, 0.3906], ["Te", "2a", 0, 0.8155, 0.8617], ["Te", "4b", 0.2388, 0.6594, 0.3604]], "relaxed_in": "r²SCAN+rVV10", "starting_structure": "a calculated one from the Alexandria database"}, "values": {"host_band_gap_eV": 1.64, "stable_charges": [1, -1], "further_charges_may_be_stable": true, "transition_levels": [{"charges": "+1/-1", "above_valence_band_eV": 0.62, "below_conduction_band_eV": 1.02}], "formation_energy_with_fermi_level_at_valence_band_top_eV": {"+1": 1.0, "-1": 2.24}, "formation_energy_with_fermi_level_in_mid_gap_eV": 1.42, "growth_for_these_energies": {"favours_the_defect": "most", "chemical_potentials_from_elements_at_0_K_eV": {"F": -3.56, "Te": -0.32}, "in_equilibrium_with": ["the phases into which the crystal would decompose, in its place", "elemental Hg", "solid HgTe from the Materials Project", "solid ZnTe from the Materials Project", "solid ZnF₂ from the Materials Project"]}}, "ground_state": {"method": "r²SCAN+rVV10", "program": "our DFT code", "energy_above_hull_meV_per_atom": 9, "magnetic_order": "none"}, "notes_on_the_results": {"notes": ["Aligned by the mean electrostatic potential, HSE06's valence-band top lies 0.24 eV below r²SCAN+rVV10's, and its conduction-band bottom 0.22 eV above r²SCAN+rVV10's, whose gap is 1.19 eV with the supercell's settings. These values leave out spin–orbit coupling, which narrows the ground state's gap by 0.25 eV. Unless it is said below, a deep level stays put while those edges move, so its depth changes by that edge's shift.", "The level (+1/−1) is where those two charges cross, but the charge 0 may be stable between them, since the search for a trapped hole found only one that has at most a quarter of its orbital on any one atom, and whose depth this method can't give. The charge of +1 may not be stable at all, since the state at a charge of 0 may lie lower.", "At a charge of +1, it has 2 Zn at 2.00 Å, where Te had 3 Zn at 2.64 Å and 1 Hg at 2.83 Å (of which 1 Hg is now 3.87 Å away and 1 Zn is now 3.88 Å away), and lies 0.8 Å off the site. At a charge of −1, it has 2 Zn at 2.01 Å and 1 Hg at 2.85 Å, where Te had 3 Zn at 2.64 Å and 1 Hg at 2.83 Å (of which 1 Zn is now 3.69 Å away), and lies 1.2 Å off the site, and one Hg atom has moved 1.7 Å towards the defect's site.", "These energies put the crystal 9 meV per atom above its competing phases of other formulas, which is within the functional's error, so it is taken as level with them, which narrows the chemical potentials' range or fixes them.", "These further numbers aren't settled. At a charge of 0 the search for a trapped hole found one that is bound by 0.13 eV, but only 24% of it lies on its leading atom. The distortion that traps the hole costs 0.31 eV, so that its light would peak at 1.21 eV."]}, "run_times": {"this_property": ["Our DFT code, r²SCAN single point, 2 runs (16 atoms): 12 s (24 k-points) and 52 s (96 k-points) on 4 vCPUs.", "Our DFT code, r²SCAN single point with band energies (16 atoms, 24 k-points, bands at 54 k-points): 18 s on 16 vCPUs (AMD EPYC).", "Our DFT code, r²SCAN single point with band energies, 2 runs (16 atoms): 21 s (54 k-points, bands at 4 k-points) and 34 s (24 k-points, bands at 9 k-points) on 4 vCPUs.", "Our DFT code, HSE06 single point with band energies (16 atoms, 36 k-points, bands at 2 k-points): 2.8 min on 32 vCPUs (AMD EPYC).", "Our DFT code, r²SCAN DFPT Γ-point phonons, permittivity and Born charges with their ground state (16 atoms, 48 k-points, 180-point k-mesh for the density and further k-points of its own for the field's response): 13 min on 16 vCPUs (Intel Xeon).", "pydefect, finite-size charge corrections, 16 runs: 2 to 4 s each on 4 vCPUs (AMD EPYC), summing to 46 s.", "Its runs, timed or not, include those on the perfect crystal, and any on an element, but not those behind its hull of competing phases."]}}